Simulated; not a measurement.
{"formula": "BaS", "space_group": "Fm-3m", "property": "relaxed structure and ground state", "method": {"name": "revPBE", "program": "dft", "in_general": "The crystal is relaxed with density functional theory in a plane-wave PAW code, using revPBE, a GGA functional, with spin. DFT starts from a learned potential's guess (PET-MAD or PET-OMat) where that lies near the starting structure, and from the starting structure too where the guess goes far. A few collinear magnetic orders are tried wherever a moment survives, and the relaxation keeps the starting symmetry unless such an order lowers it. All this is at 0 K, for perfectly ordered crystals, without zero-point energy, spin–orbit coupling, a Hubbard U or long-range dispersion forces."}, "structure": {"cell": {"a": 6.49}, "sites": [["Ba", "4a", 0, 0, 0], ["S", "4b", 0.5, 0.5, 0.5]], "relaxed_in": "revPBE", "starting_structure": "a measured one from the Crystallography Open Database", "before_relaxation": {"space_group": "Fm-3m", "cell": {"a": 6.388}, "sites": [["Ba", "4a", 0, 0, 0], ["S", "4b", 0.5, 0.5, 0.5]]}}, "values": {"volume_Å3_per_atom": 34.17, "density_g_per_cm3": 4.12, "formation_energy_eV_per_atom": -2.077, "band_gap_eV": 2.38, "least_direct_gap_eV": 2.51, "magnetic_order": "none"}, "measured": ["Measured at an unlisted temperature: a = 6.388 Å (Wyckoff, Crystal Structures, volume 1, 1963; COD 9008600). The relaxed volume is 4.9% larger."], "notes_on_the_results": {"notes": ["Relaxed BaS: space group Fm-3m, 2 atoms in the primitive cell, 34.17 Å³ per atom, 4.12 g/cm³", "Neighbours: Ba has 6 S at 3.25 Å [BaS₆ octahedron]. S has 6 Ba at 3.25 Å.", "Formation energy: −2.077 eV per atom, from bcc Ba (space group Im-3m) and orthorhombic S₈ (space group Fddd).", "Magnetism: no moments survive from a start with parallel spins.", "Band gap (revPBE): 2.38 eV, indirect, from Γ to X. The least direct gap is 2.51 eV, at X."]}, "run_times": {"this_calculation": ["revPBE single point, 2 runs (2 atoms): 1 s (8×8×8 k-mesh) and 2 s (5×5×5 k-mesh, spin-polarised) on 4 vCPUs (Intel Xeon).", "revPBE relaxation (2 atoms, 5×5×5 k-mesh, 4 steps): 2 s on 4 vCPUs (Intel Xeon).", "revPBE single point with band energies, 3 runs (2 atoms, 5×5×5 k-mesh): from 1 s (bands at 47 k-points) to 1 s (bands at 6 k-points) on 4 vCPUs (Intel Xeon), summing to 3 s.", "Together these used 32 vCPU-seconds."]}}